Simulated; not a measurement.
{"series": "Films of YCu2Si2 (ThCr2Si2 type) with diffuse faces", "what_changes": "the face and the current's direction", "about": "These values are gathered from the members' own records, and the series may have further members that aren't given here. A pair of members is compared in the methods that have both. The methods disagree on it if two put it in opposite orders, each by more than any stated margin, and it's otherwise too close to tell if one is within that margin. Signs are counted likewise. A percentage is null where the mean size is within the margin. Agreement between methods doesn't show that they're right.", "quantities": [{"quantity": "the resistivity at 10 nm and 295 K, in µΩ cm", "methods_and_checks": ["Plane-wave PAW DFT, on perfect crystals, each at its functional's own 0 K lattice. Each film or square line is a flawless single crystal at 295 K, with the bulk's bands, and with walls that are assumed to scatter every electron diffusely. Grain boundaries, liners, surface states and confinement are left out, so the narrowest widths only show that model's limit. It's solved in the relaxation-time approximation, in which each state takes the transport time of the nearest patch of the Fermi surface in the bulk's full Boltzmann solution for scattering by phonons. A mean is over 192 evenly spread orientations, as for long grains in series. This model passed its lab check on elemental metals' films. With diffuse faces the main method differed from 16 measured rises in resistivity of thin single-crystal films, of 6 elemental metals and nearly all from one laboratory, by 39% on average (12 too low), where our limit for passing is 50%, and gave about half of the one magnet's. It differed from 12 less certain values by a factor of 1.5 on average. An earlier study of this model missed a stricter limit on more films. Lines are unchecked. No compound has a firm check. The indices count a conventional cell whose a, b and c are 3.96, 3.96 and 9.91 Å."], "members": [{"member": "(001), with the current along [100]", "r²SCAN": 15.3, "PBEsol": 14.8, "RPBE": 16.1, "r²SCAN with spin–orbit coupling": 15.3}, {"member": "(001), with the current at right angles to [100]", "r²SCAN": 15.3, "PBEsol": 14.8, "RPBE": 16.1, "r²SCAN with spin–orbit coupling": 15.3}, {"member": "(100), with the current along [010]", "r²SCAN": 21.0, "PBEsol": 19.7, "RPBE": 21.8, "r²SCAN with spin–orbit coupling": 20.9}, {"member": "(100), with the current at right angles to [010]", "r²SCAN": 16.3, "PBEsol": 15.1, "RPBE": 17.4, "r²SCAN with spin–orbit coupling": 16.4}, {"member": "(110), with the current along [1-10]", "r²SCAN": 16.2, "PBEsol": 15.5, "RPBE": 17.5, "r²SCAN with spin–orbit coupling": 16.2}, {"member": "(110), with the current at right angles to [1-10]", "r²SCAN": 16.2, "PBEsol": 15.3, "RPBE": 17.5, "r²SCAN with spin–orbit coupling": 16.3}, {"member": "(101), with the current along [010]", "r²SCAN": 21.0, "PBEsol": 20.0, "RPBE": 21.9, "r²SCAN with spin–orbit coupling": 21.0}, {"member": "(101), with the current at right angles to [010]", "r²SCAN": 16.3, "PBEsol": 15.1, "RPBE": 17.5, "r²SCAN with spin–orbit coupling": 16.4}, {"member": "(111), with the current along [1-10]", "r²SCAN": 16.3, "PBEsol": 15.5, "RPBE": 17.6, "r²SCAN with spin–orbit coupling": 16.3}, {"member": "(111), with the current at right angles to [1-10]", "r²SCAN": 16.2, "PBEsol": 14.9, "RPBE": 17.3, "r²SCAN with spin–orbit coupling": 16.3}], "agreement": {"margin": 0.2, "all methods": {"on_each_member's_sign": {"agree": 10, "disagree": 0}, "on_each_pair's_order": {"agree": 26, "disagree": 0, "too_close_to_tell": 19}}, "PBEsol against r²SCAN": {"on_each_member's_sign": {"agree": 10, "disagree": 0}, "on_each_pair's_order": {"agree": 26, "disagree": 0, "too_close_to_tell": 19}, "mean_difference": -0.94, "mean_absolute_difference_as_percent_of_the_mean_size": 5.5, "mean_absolute_difference_in_changes_between_members_as_percent_of_their_mean_size": 18.0}, "RPBE against r²SCAN": {"on_each_member's_sign": {"agree": 10, "disagree": 0}, "on_each_pair's_order": {"agree": 28, "disagree": 0, "too_close_to_tell": 17}, "mean_difference": 1.06, "mean_absolute_difference_as_percent_of_the_mean_size": 6.2, "mean_absolute_difference_in_changes_between_members_as_percent_of_their_mean_size": 12.4}, "r²SCAN with spin–orbit coupling against r²SCAN": {"on_each_member's_sign": {"agree": 10, "disagree": 0}, "on_each_pair's_order": {"agree": 28, "disagree": 0, "too_close_to_tell": 17}, "mean_difference": 0.03, "mean_absolute_difference_as_percent_of_the_mean_size": 0.3, "mean_absolute_difference_in_changes_between_members_as_percent_of_their_mean_size": 3.6}}}]}